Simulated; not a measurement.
{"material": "amorphous Si₀.₈Zr₀.₂O₂ on monolayer WSe₂", "family": "amorphous insulators on monolayer channels", "design": {"channel": "WSe2", "host": "Si", "guest": "Zr", "share": 0.2, "nitrogen": 0}, "what": "one periodic stack of amorphous Si₀.₈Zr₀.₂O₂ and monolayer WSe₂, with two interfaces", "formula": "W12Zr9H8O94Se24Si36", "method": "A stack is periodic, with one perfect trigonal prismatic sheet of 12 formula units between the two faces of a film of the insulator. The film was melted and quenched alone by the learned potential PET-MAD, with every mass set to 25 u, and four hydrogens on each face, which extra anions balance (two H₂O in an oxide). Restraints kept it within 21 Å, the anions apart, and each hydrogen on an anion near its face. That potential, with D3's dispersion, laid the sheet on the film and set the stack's height. Then r²SCAN+rVV10 relaxed its atoms for up to about eight steps at Γ, and r²SCAN at one other k-point lined up the sheet and the film's middle by the potentials at their atoms. The insulator's edges are medians over 6 cells of the glass alone, which PET-MAD quenched and r²SCAN relaxed. They are from PBE0 with 1/ε∞ of exact exchange, in one snapshot of PET-MAD's zero-point and 300 K vibrations. The sheet is cut from the 2H crystal, as r²SCAN+rVV10 relaxes that. Its edges are the free sheet's in HSE06, each moved as spin–orbit coupling moves r²SCAN's. The code is our DFT code, but for the crystal, the spin–orbit shifts and the glass's ε∞, which are VASP's.", "check_against_measurements": {"summary": "This method failed its check, against 20 barriers for holes by photoemission on MoS₂ and WS₂ of one or more layers. A change of insulator was 1.31 eV off (root mean square), where 0.5 was allowed and predicting no change gives 1.28. The values were 1.0 eV off, and the worst, one each of TiO₂ and ZnO, 2.5 eV. Three changes of channel on silica were 0.95 eV off, against 0.57. Six conduction edges by internal photoemission were from 0.4 eV too low to 1.4 eV too high. These figures are from before hydrogen was tethered to the anions in the melt. The channel's gap, which the barrier for electrons subtracts, is unchecked, as are the density, the permittivity and the bonds.", "properties": {}}, "caveats": ["The barriers rest on the dipoles of the film's faces, which the potential and the assumed amount of hydrogen set, and the standard errors leave that out. The potential feels no long-range field, and nothing keeps a film unpolarised. So a stack's barriers are for the film's middle, between faces whose own can differ by 2 eV. An insulator that is grown on a sheet may meet it quite differently, and its screening of the sheet's gap isn't included.", "A stack has a gap if r²SCAN gives it over 0.3 eV at its one k-point. The others are averaged in, and the mean is unsound if they are the majority.", "By our own rule, a cell is partly crystallised if its cations' strongest Bragg peak is over half a perfect crystal's. Glassy ones have 0.15 to 0.4 of it, and some lie between.", "The hybrid's gaps of these glasses can miss those of real films by about 2 eV either way. Silica's is 9.9 eV against a measured 8.9 (Afanas'ev and Stesmans, 2000).", "The quick quench leaves defects in some films, such as molecules of water, or silicon with under four anions."], "against_photoemission": "This very pair wasn't compared. In the check's SiO₂ on multilayer WSe₂, the insulator's conduction edge over the channel's valence edge is 0.41 eV below one group's measured value. This design may miss by another amount.", "this_stack": {"electron_barrier_ev": 2.23, "hole_barrier_ev": 4.988, "r2scan_gap_at_one_k_point_ev": 2.284}, "mean_of_all_stacks": {"electron_barrier_ev": 2.166, "hole_barrier_ev": 5.052, "percent_with_a_gap": 100.0}, "partly_crystallised": false, "strongest_bragg_peak_of_the_cations": 0.209, "closest_pair_across_without_hydrogen": {"atoms": "Se–O", "angstrom": 3.06}, "hydrogens_on_no_anion": 0, "oxygens_with_two_or_more_hydrogens": 1, "silicons_with_under_four_anions": 0, "quench_ps": 13.8, "structure_from_learned_potential": {"lattice_angstrom": [[11.424, 0.0, 0.0], [-5.712, 9.894, 0.0], [0.0, 0.0, 27.288]], "sites_fractional": [["W", 0.1921, 0.6853, 0.0645], ["Se", 0.8581, 0.3524, 0.0032], ["Se", 0.8594, 0.3516, 0.1244], ["W", 0.358, 0.0181, 0.0642], ["Se", 0.0254, 0.6845, 0.0037], ["Se", 0.0249, 0.6852, 0.1253], ["W", 0.1927, 0.1854, 0.0635], ["Se", 0.8583, 0.851, 0.0032], ["Se", 0.8597, 0.8536, 0.1251], ["W", 0.3585, 0.5186, 0.0645], ["Se", 0.026, 0.1854, 0.0025], ["Se", 0.0266, 0.1862, 0.1236], ["W", 0.5255, 0.8535, 0.0652], ["Se", 0.1937, 0.5202, 0.003], ["Se", 0.1913, 0.5178, 0.1251], ["W", 0.5249, 0.3519, 0.0643], ["Se", 0.1921, 0.0178, 0.0029], ["Se", 0.1915, 0.019, 0.1249], ["W", 0.6928, 0.6856, 0.065], ["Se", 0.3596, 0.3532, 0.0031], ["Se", 0.3578, 0.3514, 0.1252], ["W", 0.8591, 0.019, 0.0637], ["Se", 0.5268, 0.6875, 0.0052], ["Se", 0.5252, 0.6855, 0.1258], ["W", 0.6913, 0.1849, 0.064], ["Se", 0.359, 0.8516, 0.0036], ["Se", 0.3576, 0.8521, 0.1257], ["W", 0.8579, 0.5188, 0.0644], ["Se", 0.5248, 0.1852, 0.0032], ["Se", 0.5244, 0.1847, 0.1249], ["W", 0.0254, 0.8518, 0.0642], ["Se", 0.6917, 0.519, 0.0035], ["Se", 0.6914, 0.518, 0.1255], ["W", 0.0264, 0.3524, 0.0634], ["Se", 0.6911, 0.0182, 0.0033], ["Se", 0.6938, 0.0205, 0.1253], ["Si", 0.8956, 0.5166, 0.6471], ["O", 0.5603, 0.8579, 0.6782], ["O", 0.4655, 0.3657, 0.2941], ["O", 0.2636, 0.1515, 0.6708], ["O", 0.443, 0.5993, 0.5744], ["O", 0.6736, 0.0453, 0.5521], ["O", 0.4395, 0.5754, 0.9085], ["O", 0.9487, 0.4111, 0.2637], ["O", 0.9774, 0.1603, 0.2302], ["Si", 0.0607, 0.6699, 0.4452], ["O", 0.6263, 0.7223, 0.405], ["O", 0.6432, 0.656, 0.6398], ["O", 0.0551, 0.096, 0.8671], ["O", 0.6048, 0.5478, 0.7441], ["Si", 0.2893, 0.1996, 0.5365], ["O", 0.0387, 0.2701, 0.8114], ["O", 0.9911, 0.9556, 0.4928], ["Si", 0.9288, 0.0455, 0.2728], ["O", 0.2158, 0.3231, 0.7392], ["Zr", 0.0638, 0.8752, 0.5373], ["Si", 0.823, 0.3821, 0.4578], ["O", 0.5264, 0.6178, 0.3147], ["Si", 0.9592, 0.2906, 0.5315], ["Si", 0.6648, 0.2597, 0.3594], ["Si", 0.6343, 0.8998, 0.5324], ["O", 0.0803, 0.8143, 0.3055], ["Si", 0.7444, 0.1342, 0.6008], ["Si", 0.9829, 0.8048, 0.6499], ["O", 0.1942, 0.4995, 0.6416], ["O", 0.6963, 0.9748, 0.3882], ["O", 0.6902, 0.8958, 0.4787], ["O", 0.8013, 0.0548, 0.6327], ["Si", 0.0683, 0.2452, 0.8684], ["O", 0.0041, 0.5437, 0.6044], ["O", 0.778, 0.6961, 0.3395], ["Si", 0.9474, 0.3732, 0.7336], ["O", 0.3245, 0.5745, 0.3846], ["O", 0.8435, 0.5733, 0.2514], ["O", 0.2043, 0.9469, 0.7355], ["O", 0.2237, 0.5598, 0.2807], ["O", 0.9391, 0.6588, 0.6751], ["O", 0.4098, 0.8593, 0.8647], ["O", 0.1581, 0.7001, 0.8969], ["O", 0.4918, 0.3199, 0.6196], ["O", 0.4129, 0.0382, 0.6757], ["Si", 0.0727, 0.4747, 0.3043], ["O", 0.2445, 0.6571, 0.5647], ["O", 0.9369, 0.7889, 0.593], ["Si", 0.4583, 0.3354, 0.3541], ["Zr", 0.5963, 0.4613, 0.6793], ["O", 0.2007, 0.2075, 0.4917], ["O", 0.0439, 0.0858, 0.3146], ["Zr", 0.3742, 0.6911, 0.3241], ["O", 0.2382, 0.0416, 0.548], ["Si", 0.7551, 0.8806, 0.7972], ["O", 0.2849, 0.7941, 0.3425], ["Si", 0.2603, 0.7284, 0.8519], ["Si", 0.2604, 0.0107, 0.6818], ["O", 0.4731, 0.8181, 0.5312], ["Si", 0.5228, 0.5993, 0.7777], ["Si", 0.6022, 0.9419, 0.7283], ["O", 0.6266, 0.7344, 0.8098], ["O", 0.7285, 0.3768, 0.5025], ["O", 0.5229, 0.9068, 0.7798], ["O", 0.9539, 0.2313, 0.7239], ["O", 0.9086, 0.873, 0.6787], ["Zr", 0.2656, 0.4976, 0.7073], ["O", 0.9163, 0.5345, 0.4383], ["O", 0.644, 0.0982, 0.7188], ["O", 0.2749, 0.5962, 0.843], ["O", 0.1372, 0.9456, 0.8268], ["O", 0.2561, 0.2621, 0.586], ["Si", 0.3713, 0.6589, 0.5386], ["O", 0.7358, 0.916, 0.739], ["Si", 0.3382, 0.5056, 0.8623], ["O", 0.6907, 0.3103, 0.2334], ["O", 0.0666, 0.7378, 0.497], ["O", 0.2183, 0.3613, 0.8836], ["Si", 0.6019, 0.6526, 0.5822], ["O", 0.7382, 0.2881, 0.4118], ["Si", 0.1319, 0.523, 0.5929], ["Si", 0.3394, 0.2839, 0.6359], ["O", 0.649, 0.1284, 0.3323], ["O", 0.682, 0.821, 0.5731], ["O", 0.0498, 0.0766, 0.7683], ["Zr", 0.6235, 0.388, 0.5568], ["O", 0.0164, 0.1409, 0.4256], ["Si", 0.4911, 0.9818, 0.8254], ["O", 0.2096, 0.7706, 0.8021], ["O", 0.7812, 0.0165, 0.8242], ["O", 0.1483, 0.8958, 0.646], ["O", 0.9399, 0.2474, 0.8926], ["Si", 0.6678, 0.9984, 0.3314], ["O", 0.9169, 0.7023, 0.8906], ["O", 0.8809, 0.4038, 0.6864], ["Zr", 0.1131, 0.2257, 0.365], ["O", 0.0804, 0.7689, 0.3993], ["Si", 0.0674, 0.223, 0.7572], ["O", 0.7484, 0.3881, 0.3227], ["O", 0.4579, 0.8026, 0.4283], ["O", 0.0608, 0.3517, 0.3371], ["O", 0.5422, 0.865, 0.3095], ["O", 0.4299, 0.6325, 0.7423], ["O", 0.3498, 0.5863, 0.4856], ["Si", 0.1271, 0.7433, 0.3461], ["Si", 0.5713, 0.1558, 0.6819], ["O", 0.8538, 0.34, 0.7825], ["O", 0.7454, 0.4686, 0.6253], ["O", 0.8836, 0.8647, 0.8141], ["O", 0.8949, 0.901, 0.2496], ["O", 0.799, 0.0375, 0.2989], ["O", 0.4476, 0.2811, 0.5238], ["O", 0.618, 0.114, 0.8484], ["O", 0.3064, 0.2846, 0.3705], ["Zr", 0.8138, 0.202, 0.8338], ["Si", 0.039, 0.112, 0.4813], ["Si", 0.8116, 0.4234, 0.2678], ["O", 0.9595, 0.1521, 0.5215], ["Si", 0.2346, 0.9211, 0.7905], ["O", 0.8593, 0.2736, 0.5769], ["Si", 0.6288, 0.6297, 0.3617], ["Si", 0.3272, 0.6483, 0.4352], ["O", 0.5867, 0.2929, 0.7045], ["O", 0.1851, 0.6416, 0.4428], ["O", 0.9209, 0.3306, 0.4798], ["O", 0.1028, 0.4916, 0.7391], ["O", 0.6485, 0.5706, 0.5481], ["Si", 0.6186, 0.8511, 0.4255], ["O", 0.3896, 0.0299, 0.8038], ["O", 0.4246, 0.4887, 0.8186], ["O", 0.5115, 0.2321, 0.3656], ["O", 0.6413, 0.1716, 0.6281], ["Zr", 0.7407, 0.8707, 0.6571], ["O", 0.391, 0.4205, 0.6693], ["Zr", 0.8978, 0.7492, 0.2832], ["O", 0.1015, 0.4085, 0.5518], ["O", 0.5661, 0.4769, 0.3806], ["O", 0.0447, 0.5793, 0.3361], ["Si", 0.0333, 0.9988, 0.8197], ["H", 0.9589, 0.2325, 0.2369], ["H", 0.4977, 0.5309, 0.2977], ["H", 0.7094, 0.3122, 0.1989], ["H", 0.5199, 0.3408, 0.2744], ["H", 0.8962, 0.7308, 0.86], ["H", 0.527, 0.6481, 0.8992], ["H", 0.0751, 0.7037, 0.8917], ["H", 0.9172, 0.7645, 0.9146]]}, "structure_after_r2scan": {"lattice_angstrom": [[11.424, 0.0, 0.0], [-5.712, 9.894, 0.0], [0.0, 0.0, 27.288]], "sites_fractional": [["W", 0.2312, 0.7343, 0.0625], ["Se", 0.8979, 0.4023, 0.0007], ["Se", 0.8981, 0.4011, 0.1235], ["W", 0.3964, 0.0663, 0.0623], ["Se", 0.0641, 0.7347, 0.0017], ["Se", 0.0641, 0.7344, 0.1238], ["W", 0.2321, 0.2344, 0.0623], ["Se", 0.8976, 0.9007, 0.0012], ["Se", 0.8983, 0.9026, 0.1239], ["W", 0.3971, 0.5674, 0.0624], ["Se", 0.0653, 0.2344, 0.0012], ["Se", 0.0654, 0.2358, 0.1227], ["W", 0.5646, 0.9026, 0.0628], ["Se", 0.2317, 0.5685, 0.0009], ["Se", 0.2305, 0.5674, 0.1237], ["W", 0.5642, 0.4021, 0.0624], ["Se", 0.2306, 0.0671, 0.001], ["Se", 0.231, 0.0678, 0.1238], ["W", 0.7319, 0.735, 0.063], ["Se", 0.3977, 0.4012, 0.0012], ["Se", 0.3975, 0.4012, 0.1238], ["W", 0.8975, 0.068, 0.0622], ["Se", 0.5655, 0.736, 0.0023], ["Se", 0.5641, 0.7349, 0.1238], ["W", 0.7321, 0.2347, 0.062], ["Se", 0.3975, 0.9006, 0.001], ["Se", 0.3971, 0.9009, 0.1239], ["W", 0.897, 0.5676, 0.0626], ["Se", 0.5639, 0.2344, 0.0013], ["Se", 0.5641, 0.2341, 0.1225], ["W", 0.0642, 0.9017, 0.0627], ["Se", 0.7308, 0.5684, 0.0014], ["Se", 0.7308, 0.5678, 0.1241], ["W", 0.0647, 0.4021, 0.0618], ["Se", 0.7308, 0.0676, 0.0009], ["Se", 0.732, 0.0689, 0.1238], ["Si", 0.8874, 0.5046, 0.6477], ["O", 0.5528, 0.846, 0.6791], ["O", 0.4533, 0.3509, 0.2963], ["O", 0.2526, 0.1414, 0.6695], ["O", 0.4366, 0.5863, 0.5749], ["O", 0.6636, 0.0327, 0.5523], ["O", 0.4251, 0.5801, 0.9091], ["O", 0.9347, 0.3934, 0.2664], ["O", 0.9572, 0.1348, 0.2269], ["Si", 0.0542, 0.6596, 0.4469], ["O", 0.617, 0.7127, 0.4043], ["O", 0.6356, 0.6441, 0.6402], ["O", 0.0522, 0.0906, 0.8672], ["O", 0.6011, 0.5399, 0.7447], ["Si", 0.2809, 0.1926, 0.5369], ["O", 0.0308, 0.2622, 0.8123], ["O", 0.9849, 0.942, 0.4953], ["Si", 0.9146, 0.028, 0.2717], ["O", 0.2111, 0.3177, 0.7415], ["Zr", 0.0602, 0.8651, 0.5402], ["Si", 0.8155, 0.3708, 0.4589], ["O", 0.5176, 0.6053, 0.3146], ["Si", 0.9503, 0.277, 0.5319], ["Si", 0.6554, 0.249, 0.3607], ["Si", 0.6249, 0.8868, 0.533], ["O", 0.0659, 0.7972, 0.3066], ["Si", 0.7346, 0.1217, 0.6009], ["Si", 0.9722, 0.7928, 0.6505], ["O", 0.1833, 0.4825, 0.6427], ["O", 0.6863, 0.9667, 0.3899], ["O", 0.6805, 0.8814, 0.4794], ["O", 0.7916, 0.043, 0.6333], ["Si", 0.0638, 0.2391, 0.8694], ["O", 0.996, 0.5308, 0.605], ["O", 0.7669, 0.6758, 0.3405], ["Si", 0.9393, 0.3626, 0.7346], ["O", 0.3174, 0.5642, 0.385], ["O", 0.8307, 0.5548, 0.2511], ["O", 0.195, 0.9397, 0.7345], ["O", 0.2101, 0.5442, 0.2824], ["O", 0.9321, 0.6476, 0.6755], ["O", 0.3931, 0.8449, 0.8637], ["O", 0.1377, 0.6702, 0.8916], ["O", 0.4832, 0.3108, 0.62], ["O", 0.4024, 0.0276, 0.6743], ["Si", 0.0595, 0.4589, 0.3062], ["O", 0.2365, 0.6419, 0.566], ["O", 0.924, 0.7754, 0.5937], ["Si", 0.4457, 0.3207, 0.3561], ["Zr", 0.5879, 0.4504, 0.6806], ["O", 0.1904, 0.1964, 0.492], ["O", 0.0352, 0.0727, 0.3121], ["Zr", 0.3641, 0.6782, 0.3238], ["O", 0.2313, 0.0359, 0.5502], ["Si", 0.7511, 0.8755, 0.7977], ["O", 0.2732, 0.779, 0.3431], ["Si", 0.2466, 0.7125, 0.8485], ["Si", 0.2503, 0.0012, 0.6808], ["O", 0.4638, 0.8045, 0.5327], ["Si", 0.5193, 0.5916, 0.7789], ["Si", 0.595, 0.9311, 0.7292], ["O", 0.6232, 0.7289, 0.8096], ["O", 0.7197, 0.3617, 0.5038], ["O", 0.5159, 0.8949, 0.7806], ["O", 0.9496, 0.2235, 0.724], ["O", 0.9, 0.8616, 0.68], ["Zr", 0.2583, 0.4899, 0.7091], ["O", 0.908, 0.5254, 0.4415], ["O", 0.6331, 0.0859, 0.7186], ["O", 0.2694, 0.5861, 0.8369], ["O", 0.1323, 0.9376, 0.8264], ["O", 0.2495, 0.2587, 0.5858], ["Si", 0.3631, 0.6447, 0.5393], ["O", 0.7307, 0.9087, 0.7392], ["Si", 0.3334, 0.5017, 0.862], ["O", 0.6744, 0.2886, 0.2372], ["O", 0.0662, 0.7313, 0.4986], ["O", 0.2144, 0.3568, 0.8828], ["Si", 0.596, 0.6413, 0.5825], ["O", 0.7315, 0.2777, 0.4128], ["Si", 0.123, 0.5078, 0.5939], ["Si", 0.3309, 0.2764, 0.6359], ["O", 0.641, 0.119, 0.3329], ["O", 0.6745, 0.8096, 0.5736], ["O", 0.0457, 0.0701, 0.7687], ["Zr", 0.6148, 0.3761, 0.5573], ["O", 0.0028, 0.1193, 0.4258], ["Si", 0.4806, 0.9688, 0.8258], ["O", 0.2002, 0.7603, 0.7987], ["O", 0.7769, 0.0124, 0.8236], ["O", 0.138, 0.8847, 0.645], ["O", 0.9346, 0.2382, 0.8941], ["Si", 0.659, 0.9884, 0.3326], ["O", 0.9061, 0.6781, 0.8851], ["O", 0.8717, 0.3921, 0.6871], ["Zr", 0.0989, 0.2061, 0.3646], ["O", 0.0726, 0.7571, 0.4008], ["Si", 0.0613, 0.2159, 0.7587], ["O", 0.7373, 0.3782, 0.3244], ["O", 0.4484, 0.7915, 0.4296], ["O", 0.0497, 0.3369, 0.3395], ["O", 0.533, 0.8539, 0.3114], ["O", 0.4261, 0.6231, 0.7429], ["O", 0.3424, 0.5737, 0.4861], ["Si", 0.1151, 0.7281, 0.3472], ["Si", 0.5609, 0.1435, 0.6819], ["O", 0.8443, 0.3272, 0.7829], ["O", 0.737, 0.4571, 0.6262], ["O", 0.8792, 0.8595, 0.8146], ["O", 0.875, 0.8799, 0.2506], ["O", 0.7912, 0.0258, 0.3011], ["O", 0.4393, 0.2743, 0.5239], ["O", 0.6076, 0.0984, 0.8498], ["O", 0.2923, 0.2669, 0.3719], ["Zr", 0.8049, 0.1953, 0.837], ["Si", 0.029, 0.0968, 0.482], ["Si", 0.7976, 0.4057, 0.2688], ["O", 0.949, 0.1375, 0.5219], ["Si", 0.227, 0.9122, 0.7892], ["O", 0.8498, 0.2607, 0.577], ["Si", 0.6176, 0.6156, 0.3621], ["Si", 0.3189, 0.6364, 0.4357], ["O", 0.5762, 0.2806, 0.7046], ["O", 0.1757, 0.627, 0.4438], ["O", 0.9141, 0.3192, 0.4803], ["O", 0.0944, 0.4834, 0.7396], ["O", 0.6439, 0.5604, 0.5484], ["Si", 0.6088, 0.8402, 0.4259], ["O", 0.3832, 0.0192, 0.8017], ["O", 0.4249, 0.4825, 0.8205], ["O", 0.5021, 0.2202, 0.3684], ["O", 0.632, 0.1603, 0.6281], ["Zr", 0.7314, 0.8587, 0.6576], ["O", 0.3836, 0.4106, 0.6706], ["Zr", 0.8837, 0.73, 0.2828], ["O", 0.0925, 0.3936, 0.5527], ["O", 0.5496, 0.4637, 0.3826], ["O", 0.0328, 0.5637, 0.3386], ["Si", 0.0295, 0.9928, 0.8204], ["H", 0.9421, 0.2098, 0.2324], ["H", 0.488, 0.5183, 0.2976], ["H", 0.6722, 0.2914, 0.2019], ["H", 0.5058, 0.325, 0.276], ["H", 0.8856, 0.7169, 0.8571], ["H", 0.5044, 0.666, 0.903], ["H", 0.0575, 0.6799, 0.8878], ["H", 0.8938, 0.7222, 0.9133]]}, "definitions": "The barrier for holes is the channel's valence edge less the insulator's, and that for electrons is the insulator's conduction edge less the channel's. By our own rule, the glass's valence edge passes over one filled level for every 20 anions, which in oxides usually puts it 0.2 to 0.7 eV under the highest, and with nitrogen can put it further. Its conduction edge passes over up to as many empty levels that are spread over fewer than ten atoms.", "run_times": ["r²SCAN and HSE06 on the channel in our DFT code, 2 runs (3 to 12 atoms): 24 to 45 s each on 16 vCPUs (AMD EPYC, Intel Xeon).", "melt, quench and vibrations of the glass with PET-MAD, 6 runs (105 atoms): 2,096 to 2,919 s each on 4 vCPUs (AMD EPYC).", "r²SCAN relaxation of the glass in our DFT code, 6 runs (105 atoms): 147 to 298 s each on 16 vCPUs (AMD EPYC, Intel Xeon).", "levels of the glass in our DFT code, once with HSE06 and twice with dielectric-dependent PBE0, 6 runs (105 atoms): 172 to 448 s each on 16 vCPUs (AMD EPYC, Intel Xeon).", "melt and quench of the film with PET-MAD, 16 runs (147 atoms): 1,331 to 2,833 s each on 4 vCPUs (AMD EPYC, Intel Xeon).", "relaxation of the sheet on the film with PET-MAD and D3, 16 runs (183 atoms): 484 to 774 s each on 4 vCPUs (AMD EPYC).", "r²SCAN+rVV10 relaxation of the stack in our DFT code, 16 runs (183 atoms): 76 to 252 s each on 16 vCPUs (AMD EPYC, Intel Xeon)."]}